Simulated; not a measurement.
{"material": "amorphous SiO₂/largely crystalline HfO₂ with an oxide layer of 50% Ce and 50% Gd", "family": "dipole layers between amorphous silica and largely crystalline hafnia", "design": {"dopant": "Ce", "codopant": "Gd", "share": 50}, "added_cations_1e14_per_cm2": {"Ce": 3.63, "Gd": 3.63}, "method": "Learned potentials made this structure. NEP89 quenched the two films, and PET-MAD relaxed them, and then, with every mass set to 25 u, melted the middle of the stack at 5000 K, held it at 3200 K for 4.5 ps, cooled it to 1400 K in 9 ps and then to 100 K, and relaxed it. r²SCAN in VASP at 420 eV (PAW, Γ point, dipole correction) then relaxed it for up to 12 steps, towards 0.12 eV/Å. Atoms tagged 0 stayed where the potentials put them, and those tagged 2 moved as one body. A threshold shift is the vacuum step of a blank, which is the same stack with a layer of HfO₂, less this stack's. The learned potential is poor for open 4f shells, so it melted Y in place of Gd, and only the DFT relaxation tells the two apart. There Gd is trivalent, with its 4f electrons held in the core, so their levels are left out of the gap. Our DFT code has no PAW file of Eu, Gd or Yb with 4f in the core, so VASP calculated these cells. The undoped ones are our DFT code's.", "check_against_measurements": "This method missed its check: for six elements, differences between mean shifts were 0.32 V off, where 0.25 was allowed and predicting no change gives 0.44. That supports a large change's direction, and not its size. The other quantities are unchecked. No measured shift was compared for Ce. Measured with Gd alone, in other stacks: about −0.35 V from a cap of unknown dose, though +0.11 V without the gate's silicon overlayer (Caraveo-Frescas et al., Applied Physics Letters, 2012).", "limits": "There is no silicon channel, gate metal or fixed charge, and the layer was put at the interface by hand. The potentials have no explicit long-range electrostatics. PET-MAD's energies favour large dipoles more than r²SCAN's do, so it probably exaggerates differences between layers. The slab's free faces can set its gap. The melt's height is fixed by an assumed volume for each oxide, which the added thickness mostly repeats.", "note": "This is one small glass. Its step scatters from glass to glass by 0.6 to 1.2 V, depending on the layer, so only the mean of many is a prediction. A state's shares are of its weight inside VASP's PAW spheres, and another division would give other shares.", "zero_of_the_shifts": "The blank only adds HfO₂ to HfO₂, which should shift nothing, yet its vacuum step lies 0.26 ± 0.05 V from that of the stack with no layer, for an unknown cause. So the zero of these shifts is unsure by about that much, and those from the blank were mostly more negative than the measured ones.", "threshold_shift_of_all_cells_V": {"mean": -0.372, "standard_error": 0.061, "cells": 125, "mean_from_the_stack_with_no_layer": -0.116}, "r2SCAN": {"vacuum_step_hafnia_less_silica_eV": -1.101, "slab_gap_eV": 1.567, "highest_filled_state_shares": {"O": 0.89, "Si": 0.0, "Hf": 0.03, "Gd": 0.05, "Ce": 0.03}, "lowest_empty_state_shares": {"O": 0.01, "Si": 0.0, "Hf": 0.0, "Gd": 0.0, "Ce": 0.98}, "threshold_shift_V": 0.367, "largest_force_left_eV_per_angstrom": 0.614, "dopants": {"Ce": {"effective_coordination_number": 5.03, "oxygen_bond_angstrom": 2.238, "share_of_its_oxygens_on_Si": 0.5, "share_of_its_oxygens_on_Hf": 0.55}, "Gd": {"effective_coordination_number": 4.95, "oxygen_bond_angstrom": 2.266, "share_of_its_oxygens_on_Si": 0.6, "share_of_its_oxygens_on_Hf": 0.5}}, "Si_O_Si_bridges": 39, "oxygens_on_one_Si": 18, "O_O_bonds": 0}, "structure_from_the_learned_potentials": {"cell_angstrom": [10.5, 10.5, 30.0], "elements": "O O Si O O O O O O O Si O O O Si Si O O Si Si O O Si Si O O Si O Si Si O Si Si Si Si Si O Si Si O Si O Si O O O O O Si O O O O O O Si O O O O O O O Si O O Si O O O O O O Hf Hf Hf O O O Hf O O O O O Hf O O O Hf Hf Hf O O O Hf O O O O O Hf O O O O O O O Hf O O O O Hf O Hf O O Hf Hf O O O Hf O O O O O Hf O Hf Hf Hf Hf O Hf O O O Hf O Hf Gd O O O Ce O Ce O O Ce Ce Gd O O O Gd O O O O O Gd", "tags": "1010001011010010111101101000001110001111111110101111000010000010000101112211222121112211111212222121121221212212111112122111222222211112111222211111111111111111111111", "positions_angstrom": [[8.419, 8.776, 10.318], [10.096, 2.97, 6.391], [1.081, 9.83, 11.643], [10.276, 7.886, 8.514], [8.275, 9.634, 7.871], [0.673, 5.413, 7.633], [8.488, 5.064, 10.593], [6.567, 9.819, 5.726], [1.099, 6.31, 10.106], [1.111, 0.707, 12.441], [7.968, 6.648, 6.74], [3.68, 7.44, 17.054], [10.433, 0.871, 7.936], [6.603, 4.826, 8.732], [6.301, 7.384, 12.473], [10.237, 1.318, 6.381], [3.638, 6.606, 11.962], [4.637, 2.541, 15.667], [1.002, 9.708, 17.037], [1.53, 4.97, 10.868], [8.426, 7.992, 5.884], [3.507, 2.243, 11.532], [3.12, 5.767, 13.27], [3.906, 7.888, 8.29], [5.806, 6.644, 13.816], [9.047, 0.356, 5.757], [1.273, 0.52, 8.767], [5.052, 3.951, 6.91], [8.095, 9.594, 6.258], [8.754, 8.41, 8.823], [6.244, 3.805, 11.184], [3.796, 8.164, 11.444], [3.165, 2.669, 10.024], [2.573, 0.771, 6.227], [4.541, 2.48, 7.361], [5.128, 10.182, 6.391], [2.458, 8.969, 11.898], [3.467, 3.587, 15.359], [8.611, 9.198, 11.856], [9.839, 5.625, 18.975], [6.859, 5.07, 10.377], [3.357, 4.653, 16.583], [6.566, 9.6, 17.121], [2.724, 4.258, 10.055], [0.34, 3.86, 11.094], [2.347, 10.496, 7.662], [3.822, 4.391, 13.909], [4.578, 6.407, 8.141], [9.354, 3.71, 10.384], [8.686, 2.447, 11.079], [6.394, 6.46, 11.116], [2.302, 0.104, 16.625], [7.896, 7.128, 8.309], [5.435, 1.147, 7.073], [3.135, 2.264, 6.565], [9.962, 4.317, 7.353], [7.942, 0.094, 12.219], [4.354, 2.448, 8.968], [2.32, 7.533, 8.051], [6.473, 6.124, 6.383], [8.878, 5.3, 6.63], [1.109, 0.936, 5.546], [3.996, 8.344, 9.842], [0.96, 6.769, 8.527], [9.624, 3.639, 8.8], [4.681, 8.892, 7.276], [5.628, 5.337, 7.534], [1.861, 1.871, 9.453], [3.78, 10.468, 5.467], [10.217, 9.042, 12.179], [7.085, 2.243, 14.169], [0.965, 10.012, 10.004], [5.813, 5.724, 22.522], [7.068, 2.222, 24.104], [8.576, 3.972, 19.421], [5.993, 2.166, 20.36], [8.536, 5.726, 22.709], [5.814, 2.223, 22.522], [5.776, 0.474, 24.478], [3.38, 7.433, 19.155], [5.774, 7.479, 24.478], [1.887, 0.439, 20.129], [2.063, 5.803, 18.698], [7.412, 2.362, 18.743], [0.521, 3.975, 24.47], [9.652, 7.475, 22.997], [1.538, 8.837, 18.377], [9.894, 7.407, 20.837], [6.786, 8.714, 18.496], [8.778, 5.293, 16.247], [8.798, 0.627, 18.856], [7.07, 9.221, 24.104], [4.752, 0.561, 20.87], [3.288, 2.225, 22.718], [5.816, 9.22, 22.52], [9.651, 3.975, 22.996], [0.522, 0.474, 24.471], [9.968, 2.411, 18.913], [8.538, 9.224, 22.71], [4.614, 3.994, 20.817], [7.133, 7.479, 20.638], [4.4, 7.477, 23.008], [0.461, 8.58, 15.99], [8.218, 7.473, 24.527], [2.963, 3.975, 24.53], [4.652, 5.768, 18.9], [5.775, 3.977, 24.479], [4.28, 9.233, 19.141], [8.215, 3.975, 24.522], [1.813, 9.224, 24.104], [9.942, 3.97, 20.929], [0.521, 7.474, 24.471], [9.46, 9.193, 19.119], [6.578, 8.532, 15.89], [6.006, 5.698, 20.436], [1.965, 3.999, 20.54], [0.893, 2.202, 20.378], [0.564, 5.719, 22.514], [4.629, 7.402, 20.866], [1.814, 5.722, 24.102], [7.07, 5.725, 24.103], [6.653, 4.856, 16.185], [2.069, 2.573, 18.423], [7.158, 3.898, 20.818], [9.651, 0.476, 22.998], [3.286, 9.227, 22.718], [2.962, 0.475, 24.533], [3.286, 5.726, 22.716], [0.561, 2.223, 22.516], [8.217, 0.473, 24.525], [4.402, 0.476, 23.009], [9.944, 0.571, 20.799], [8.526, 7.35, 19.15], [0.64, 9.232, 20.33], [5.907, 9.23, 20.39], [4.402, 3.977, 23.007], [1.895, 7.555, 20.578], [3.388, 4.103, 19.048], [2.813, 6.654, 14.553], [0.563, 9.22, 22.516], [8.534, 2.224, 22.709], [1.815, 2.224, 24.102], [2.96, 7.475, 24.531], [0.779, 5.756, 20.393], [1.845, 2.584, 12.828], [7.19, 0.342, 20.179], [5.38, 0.203, 17.147], [8.731, 7.143, 17.09], [5.192, 6.483, 15.906], [2.04, 2.827, 15.029], [3.502, 0.604, 18.351], [10.436, 0.408, 17.381], [7.875, 0.101, 17.017], [6.685, 2.452, 16.336], [6.882, 2.0, 12.188], [0.505, 2.645, 16.81], [8.972, 6.271, 14.627], [1.838, 5.036, 12.49], [7.37, 5.551, 18.89], [1.67, 6.515, 16.455], [8.759, 3.183, 16.543], [5.224, 8.597, 12.114], [4.733, 2.507, 18.747], [0.283, 4.839, 16.378], [7.784, 8.096, 12.786], [8.788, 8.259, 15.214]]}, "structure_after_r2SCAN": {"cell_angstrom": [10.5, 10.5, 30.0], "elements": "O O Si O O O O O O O Si O O O Si Si O O Si Si O O Si Si O O Si O Si Si O Si Si Si Si Si O Si Si O Si O Si O O O O O Si O O O O O O Si O O O O O O O Si O O Si O O O O O O Hf Hf Hf O O O Hf O O O O O Hf O O O Hf Hf Hf O O O Hf O O O O O Hf O O O O O O O Hf O O O O Hf O Hf O O Hf Hf O O O Hf O O O O O Hf O Hf Hf Hf Hf O Hf O O O Hf O Hf Gd O O O Ce O Ce O O Ce Ce Gd O O O Gd O O O O O Gd", "tags": "1010001011010010111101101000001110001111111110101111000010000010000101112211222121112211111212222121121221212212111112122111222222211112111222211111111111111111111111", "positions_angstrom": [[8.42, 8.909, 10.267], [10.096, 2.97, 6.391], [1.11, 9.794, 11.643], [10.276, 7.886, 8.514], [8.275, 9.634, 7.871], [0.673, 5.413, 7.633], [8.52, 5.11, 10.573], [6.567, 9.819, 5.726], [1.095, 6.332, 10.107], [1.179, 0.63, 12.495], [7.968, 6.648, 6.74], [4.239, 7.436, 16.648], [10.433, 0.871, 7.936], [6.603, 4.826, 8.732], [6.364, 7.431, 12.312], [10.237, 1.318, 6.381], [3.75, 6.576, 11.717], [5.489, 2.478, 14.739], [1.682, 9.783, 16.532], [1.559, 4.995, 10.844], [8.426, 7.992, 5.884], [3.489, 2.25, 11.488], [3.365, 5.726, 13.056], [3.906, 7.888, 8.29], [5.984, 6.565, 13.594], [9.047, 0.356, 5.757], [1.273, 0.52, 8.767], [5.052, 3.951, 6.91], [8.095, 9.594, 6.258], [8.754, 8.41, 8.823], [6.319, 3.868, 11.223], [3.822, 8.176, 11.376], [3.15, 2.678, 9.987], [2.573, 0.771, 6.227], [4.541, 2.48, 7.361], [5.128, 10.182, 6.391], [2.44, 8.871, 11.884], [4.178, 3.456, 14.881], [8.591, 9.313, 11.79], [10.63, 5.621, 18.406], [6.892, 5.109, 10.342], [4.27, 4.372, 16.246], [7.278, 9.598, 16.658], [2.703, 4.26, 9.975], [0.353, 3.903, 11.098], [2.347, 10.496, 7.662], [4.203, 4.399, 13.512], [4.578, 6.407, 8.141], [9.382, 3.754, 10.378], [8.678, 2.498, 11.056], [6.432, 6.553, 10.932], [3.052, 0.09, 16.184], [7.896, 7.128, 8.309], [5.435, 1.147, 7.073], [3.135, 2.264, 6.565], [9.962, 4.317, 7.353], [7.938, 0.18, 12.247], [4.354, 2.448, 8.968], [2.32, 7.533, 8.051], [6.473, 6.124, 6.383], [8.878, 5.3, 6.63], [1.109, 0.936, 5.546], [4.007, 8.452, 9.794], [0.96, 6.769, 8.527], [9.624, 3.639, 8.8], [4.681, 8.892, 7.276], [5.628, 5.337, 7.534], [1.838, 1.88, 9.443], [3.78, 10.468, 5.467], [10.185, 9.083, 12.193], [8.137, 2.451, 14.202], [0.98, 10.013, 10.013], [6.568, 5.701, 21.97], [7.823, 2.199, 23.552], [9.343, 3.957, 18.817], [6.733, 2.163, 19.852], [9.291, 5.703, 22.157], [6.568, 2.2, 21.97], [6.531, 0.45, 23.927], [4.107, 7.391, 18.713], [6.529, 7.456, 23.926], [2.615, 0.392, 19.638], [2.822, 5.746, 18.232], [8.152, 2.254, 18.35], [1.276, 3.952, 23.918], [10.407, 7.451, 22.445], [2.164, 8.809, 17.84], [10.638, 7.368, 20.299], [7.525, 8.678, 18.01], [9.412, 5.369, 15.805], [9.537, 0.588, 18.429], [7.825, 9.198, 23.552], [5.471, 0.564, 20.293], [4.043, 2.202, 22.166], [6.571, 9.196, 21.968], [10.405, 3.951, 22.444], [1.277, 0.451, 23.919], [10.713, 2.349, 18.536], [9.293, 9.2, 22.158], [5.372, 3.961, 20.257], [7.885, 7.451, 20.13], [5.155, 7.454, 22.456], [1.082, 8.737, 15.448], [8.972, 7.449, 23.975], [3.717, 3.951, 23.978], [5.427, 5.771, 18.342], [6.529, 3.954, 23.927], [5.016, 9.165, 18.642], [8.97, 3.951, 23.97], [2.568, 9.2, 23.552], [10.688, 3.997, 20.378], [1.275, 7.451, 23.919], [10.18, 9.176, 18.629], [7.238, 8.504, 15.466], [6.786, 5.68, 19.897], [2.726, 3.974, 20.04], [1.677, 2.18, 19.905], [1.319, 5.695, 21.962], [5.385, 7.354, 20.348], [2.569, 5.699, 23.55], [7.824, 5.701, 23.552], [7.305, 4.861, 15.814], [2.826, 2.529, 18.006], [7.894, 3.91, 20.221], [10.406, 0.452, 22.446], [4.04, 9.204, 22.166], [3.716, 0.452, 23.981], [4.041, 5.703, 22.164], [1.316, 2.199, 21.964], [8.972, 0.45, 23.973], [5.157, 0.452, 22.457], [10.694, 0.511, 20.298], [9.287, 7.343, 18.654], [1.36, 9.199, 19.82], [6.66, 9.192, 19.869], [5.157, 3.954, 22.455], [2.62, 7.534, 20.073], [4.154, 4.075, 18.509], [3.125, 6.601, 14.342], [1.318, 9.196, 21.964], [9.289, 2.2, 22.158], [2.57, 2.201, 23.55], [3.715, 7.451, 23.979], [1.514, 5.698, 19.884], [1.831, 2.584, 12.76], [7.928, 0.275, 19.731], [6.101, 0.225, 16.704], [9.606, 7.193, 16.594], [5.754, 6.381, 15.716], [2.726, 2.682, 14.799], [4.209, 0.543, 17.928], [11.142, 0.476, 16.922], [8.58, 0.108, 16.587], [7.28, 2.491, 16.149], [7.038, 2.2, 12.428], [1.176, 2.734, 16.497], [9.481, 6.301, 14.137], [1.976, 5.041, 12.431], [8.144, 5.586, 18.342], [2.012, 6.746, 16.189], [9.414, 3.45, 16.62], [5.235, 8.62, 12.066], [5.541, 2.51, 18.149], [0.904, 4.866, 15.722], [7.819, 8.143, 12.631], [9.403, 8.337, 14.654]]}, "run_times": ["melt and quench of 2 cells with the learned potential PET-MAD, 64 runs (166 atoms): 2,301 to 6,951 s each on 4 vCPUs (AMD EPYC, Intel Xeon).", "r²SCAN relaxation in VASP, 128 runs (166 atoms): 1,410 to 22,341 s each on 16 vCPUs (AMD EPYC, Intel Xeon).", "HSE06 single point in VASP, 4 runs (166 atoms): 1,555 to 2,785 s each on 16 vCPUs (AMD EPYC, Intel Xeon)."]}